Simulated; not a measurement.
{"formula": "Rb2TlUCl8", "space_group": "P2/m", "property": "relaxed structure and formation energy", "method": {"name": "r²SCAN+U (U = 1 eV on uranium)", "program": "dft", "known_error": "On oxides and halides of Ce and uranium in our tests, it missed measured formation enthalpies by 0.04 eV per atom on average."}, "notes": ["A learned potential took the relaxation's first steps, and DFT finished it. No distortion of lower symmetry was looked for, except any that an order of spins or orbitals brings, so the crystal may be unstable against one.", "The values with spin–orbit coupling rest on a further run, with no atom moved and the spins started along c. All the others leave it out.", "The hull is built from a list of measured and predicted phases of these elements, in the same method. Most of those were relaxed by a learned potential and then loosely by DFT, which in a few left the potential's cell as it was.", "The energies of the metals with a U, and of O₂, F₂ and Cl₂, each have a shift that is fitted to measured formation enthalpies.", "A label such as Cl1 counts that element's sites, in the structure's order.", "The formation energy is relative to bcc Rb, hcp Tl, uranium's fitted energy and Cl₂'s fitted energy.", "Our list of phases has no other structure of this formula, so none was compared.", "The moments on uranium are the spins alone, without the orbital moment, which opposes the spin and is usually as large or larger. The real moments on uranium, and their order, may be quite different, or they may vanish.", "Uranium has no stable isotope, so this crystal is radioactive.", "The formation energy isn't corrected for spin–orbit coupling.", "In our tests on UO₂, CeO₂ and CeF₃, the gap in r²SCAN+U was about 1 to 3 eV too narrow (against the measured gaps in Chen and Kaltsoyannis, J. Phys. Chem. C 126, 11426, 2022; Lukens et al., Chemical Science, 2023; and Itoh et al., Journal of Luminescence, 2009).", "With spin–orbit coupling a gap in r²SCAN+U is usually too narrow, so it needn't be nearer the real one than the gap without.", "r²SCAN+U can choose the wrong magnetic order, or give one to a crystal that really has none."], "caution": "Some of these results are doubtful; see the notes after them.", "values": {"formation_energy_eV_per_atom": -1.828, "energy_above_hull_meV_per_atom": 102, "band_gap_eV": 0.5, "gap_is_direct": false, "least_direct_gap_eV": 0.51, "density_g_per_cm3": 3.24, "volume_Å3_per_atom": 38.36, "magnetic_order": "ferromagnetic", "kind_of_order_is_decided_in_this_method": false, "net_moment_μB_per_formula_unit": 1.0, "band_gap_with_spin_orbit_eV": 0.37, "dimensions_of_bonding": 3, "is_polar": false, "nearest_neighbours_Å": {"U–Cl": 2.53, "Tl–Cl": 2.97, "Rb–Cl": 3.09}, "neighbours": {"Rb": "6 Cl (2 at 3.09, 2 at 3.42 and 2 at 3.50 Å)", "Tl": "6 Cl (2 at 2.97 and 4 at 3.49 Å, the nearest two 180° apart)", "U": "6 Cl (4 at 2.53 and 2 at 2.56 Å) [UCl₆ octahedron]", "Cl1": "1 Tl at 2.97 Å and 2 Rb at 3.09 Å", "Cl2": "1 U at 2.56 Å and 2 Rb at 3.50 Å", "Cl3": "1 U at 2.53 Å, 1 Rb at 3.42 Å and 1 Tl at 3.49 Å"}, "lowest_mixture_of_other_formulas": [{"formula": "Rb2UCl6", "space_group": "P2_1/c", "share_of_atoms": 0.5, "formation_energy_eV_per_atom": -2.232, "structure_is_from": "Alexandria"}, {"formula": "RbUCl6", "space_group": "R-3", "share_of_atoms": 0.222, "formation_energy_eV_per_atom": -2.021, "structure_is_from": "our own calculations"}, {"formula": "Tl2Cl3", "space_group": "Pnma", "share_of_atoms": 0.185, "formation_energy_eV_per_atom": -1.093, "structure_is_from": "the Materials Project"}, {"formula": "Rb3TlCl6", "space_group": "P2_1/c", "share_of_atoms": 0.093, "formation_energy_eV_per_atom": -1.751, "structure_is_from": "the Materials Project"}], "energy_above_that_mixture_meV_per_atom": 102}, "structure": {"cell": {"a": 6.078, "b": 9.667, "c": 7.835, "beta": 90.01}, "sites": [["Rb", "2i", 0, 0.2381, 0], ["Tl", "1g", 0.5, 0, 0.5], ["U", "1h", 0.5, 0.5, 0.5], ["Cl", "2m", 0.1444, 0, 0.2391], ["Cl", "2n", 0.275, 0.5, 0.2232], ["Cl", "4o", 0.2591, 0.312, 0.6235]], "relaxed_in": "r²SCAN+U (U = 1 eV on uranium)", "before_relaxation": {"source": "a calculated one from the Alexandria database", "space_group": "P2/m", "cell": {"a": 6.709, "b": 9.937, "c": 7.596, "beta": 91.77}, "sites": [["Rb", "2i", 0, 0.2355, 0], ["Tl", "1g", 0.5, 0, 0.5], ["U", "1h", 0.5, 0.5, 0.5], ["Cl", "2m", 0.2092, 0, 0.202], ["Cl", "2n", 0.2747, 0.5, 0.2223], ["Cl", "4o", 0.2872, 0.3177, 0.6331]]}}, "notes_on_the_results": {"notes": ["Another state ties with parallel spins, which are shown by convention.", "The lowest orders that were compared lie within 1 meV per magnetic atom of each other, so in this method the crystal would order only below about 10 K, if at all, unless other pairs of spins couple more strongly.", "The crystal's relaxation moved far from the starting structure.", "Through its 6 Cl, Tl shares edges with 2 U. Through its 6 Cl, U shares edges with 2 Tl. That count leaves out Rb.", "The magnetic order is undecided, since the lowest states are too close to rank with confidence.", "Occupations of the f shells' natural orbitals, out of 1 for each spin, with U = 1 eV on uranium: U, majority 1.00, 0.27, 0.26, 0.23, 0.08 × 2, 0.07 and minority 0.17, 0.16, 0.15, 0.08, 0.07 × 2, 0.00. These 5f orbitals are found without spin–orbit coupling, which would mix them, so the real states are combinations of them.", "The electrons with a U may settle in several states, and this is the lowest that a search found in this cell.", "The band gap is indirect, from the zone-boundary point k = (0.5, 0.5, 0) to the zone-boundary point k = (0, 0, 0.5). Both edges of the gap belong to the majority spin. The least direct gap within one spin lies at the zone-boundary point k = (0.5, 0, 0). Here k is in the reciprocal axes of the conventional cell.", "Spin–orbit coupling changes the gap by at most a third, and on average narrows the direct gaps by under a third of the least one, so the bands are taken not to be inverted by it."]}, "run_times": {"relaxation_and_ground_state": ["The learned potential PET-OMat, first guess at the structure, which DFT may not use (12 atoms): 11 s on 4 vCPUs (AMD EPYC).", "r²SCAN+U single point, 8 runs (12 atoms): from 26 s (12 k-points, spin-polarised, light settings) to 2.1 min (48 k-points, spin-polarised, light settings) on 4 vCPUs (Intel Xeon), summing to 10 min.", "r²SCAN+U single point, 16 runs (spin-polarised): from 23 s (12 atoms, 60 k-points, light settings) to 77 s (24 atoms, 30 k-points, light settings) on 16 vCPUs (Intel Xeon), summing to 11 min.", "r²SCAN+U search for the lowest filling of the orbitals, 2 runs (12 atoms, spin-polarised, light settings): 27 s (8 k-points) and 74 s (6 k-points) on 4 vCPUs (Intel Xeon).", "r²SCAN+U relaxation, 7 runs (spin-polarised): from 45 s (12 atoms, 54 k-points, 2 steps) to 31 min (24 atoms, 3×3×3 k-mesh, 18 steps) on 16 vCPUs (Intel Xeon), summing to 41 min.", "r²SCAN+U single point with band energies, 3 runs (12 atoms, spin-polarised): from 21 s (24 k-points, bands at 14 k-points) to 1.9 min (90 k-points, bands at 30 k-points) on 16 vCPUs (Intel Xeon), summing to 3.5 min.", "r²SCAN+U+SOC single point with band energies, 2 runs (12 atoms, 24 k-points): 2.1 min (bands at 14 k-points) and 12 min (with a search for the band edges over many further k-points) on 16 vCPUs (Intel Xeon).", "Together these used 19 vCPU-hours."]}}